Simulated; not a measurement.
{"property": "core-level binding energies and their shifts (XPS)", "surface": "hydroxylated anatase TiO₂(001), with 4.7 terminal OH per nm²", "species": "IMe (1,3-dimethylimidazol-2-ylidene), after a reaction on the surface. It has become C5H9N2 (with H from the slab, with no bond to the surface). Within the slab 1 O–H bond opened.", "structure_from": "r²SCAN+rVV10 in our DFT code relaxed it, after a search with a learned potential. That search was for the whole adsorbate and met this product on the way, so other products may lie lower, and the barrier to it wasn't calculated. In that functional it lies at -2.27 eV from the clean slab and the free adsorbate.", "series": ["Core levels of the products of the adsorption of IMe on hydroxylated crystalline oxides, changing the oxide"], "slab": "The slab was cut from the bulk crystal, with 4 trilayers, of which the lowest 2 are held. Split water has opened every third row of its Ti–O–Ti bridges, at places that were sought with the learned potential PET-MAD and ranked in r²SCAN+rVV10. Its back has the same ending, which is held too. Here its cell has 20 H, 78 O, 36 Ti, 5 C and 2 N in all, on 1.28 nm², which makes 0.78 of the added species per nm². The spacing of the opened rows is this cell's, and the slab leaves out the real clean face's reconstruction. One OH in six gives no hydrogen bond.", "definition": "A binding energy is the energy that takes one electron out of that atom's core shell, with the other electrons relaxed and the nuclei held, as in the main line of an X-ray photoelectron spectrum (XPS). It counts from the clean face's vacuum level, with the substrate's own lines held where they are on the clean face, as spectra are aligned in practice. A measured spectrum counts from the sample's Fermi level, and so lies several eV lower, so it's the distances between the lines here, the substrate's included, that compare with one. A shift is this line less the other, so that a positive one is a higher binding energy. Its initial-state part is the change in the depth of the shell's Kohn–Sham level without a hole, and its final-state part is the rest, which is negative where the hole is better screened. Satellites, multiplets and vibrations are left out.", "method": "Plane-wave PAW DFT in VASP 6.6.1, in r²SCAN, HSE06 and PBEsol, all on that one structure, with a cutoff of 450 eV, real-space projectors, Gaussian smearing of 0.05 eV, a shifted 2×2 mesh, and the Coulomb kernel cut off across the vacuum. The PAW files are H, O, Ti_sv, C and N_GW. Each energy is the difference of two self-consistent total energies, with and without the hole (ΔSCF). The hole is spherical and has no spin, and the rest of the core is frozen. The runs have no spin. The electron leaves the slab. Our own classical correction turns the thin slab, with a hole in every cell, into a thick solid with one hole. It treats the hole as a charge in a layered dielectric (after Komsa and Pasquarello, Phys. Rev. Lett. 110, 095505, 2013), whose permittivity is the slab's own answer to a field in r²SCAN. With a hole the bands' fillings are held, with few or no empty bands, so VASP's warnings of too few bands and of their order are expected. The energy is minimised until a step gains under 3 meV, or for at most 16 steps (twice, if those still gain over 30), in PBEsol from the ground state's orbitals, and then in each other functional from the last one's. That aims at the state which grows out of the ground state, though where the hole pulls an empty level down, electrons can drift into it. HSE06 took one point of that mesh, plus r²SCAN's change from there to the whole mesh. Charges are Bader's, from critic2, and count the hole's own. They're only a rough guide to a shift, since a hole makes its atom's basin swell, and the border between two atoms of one element moves easily. So a species' gain of Bader electrons overstates what the hole draws from the slab, most of all where its atom is bonded to the surface. A bond here is a distance within about 0.4 Å of the sum of two covalent radii.", "scale": "The calculation gives only differences, so each functional is made to match one measured line of each element, which no shift depends on: N 1s at 405.52 eV in NH3 gas (as given by Jana and Herbert, 2023); C 1s at 290.84 eV in CH4 gas (as given by Wang and Chong, 2025); O 1s at 539.9 eV in H2O gas (as given by Ozaki et al., 2016); Ti 2p3/2 at 453.8 eV from the Fermi level in titanium (as given by the X-Ray Data Booklet), with HSE06 made to match r²SCAN on TiCl4 gas instead. ", "known_errors": "Our lab check was on OH, water and small molecules on oxides, half of them on TiO₂. r²SCAN missed 14 measured shifts between two lines of one element in one sample by 0.30 eV on average, or 11% of their mean size (HSE06 by 0.31 eV and PBEsol by 0.29 eV), and by 1.1 at most, and had the right sign in 14 of the 14 of 0.2 eV or more. It missed 4 distances between lines of unlike elements by 0.34 eV on average, or 0.16% (HSE06 by 0.26 eV and PBEsol by 0.53 eV), and by 0.5 at most. That met our own marks. The scale of Ti is set in a metallic crystal, and carries over to other materials less well. On such scales r²SCAN's binding energies of gases were off from measurements by -0.1 to +0.1 eV for Sn, -1.2 to -0.3 eV for Ti, -1.1 to -0.3 eV for Cr, +0.3 to +0.4 eV for Fe and +0.2 to +0.9 eV for Co (at most 0.3%), and no other element was tested. A distance between such a line and another element's has that error too, and shifts between like compounds should be surer. On the molecules by which we chose the PAW files, r²SCAN's shifts differed on average from those of all-electron PySCF, whose whole core relaxes, by 0.04 eV for N (1%; 8 molecules; 0.02 eV in the final-state part alone), 0.05 eV for C (1%; 10 molecules; 0.03 eV in the final-state part alone), 0.03 eV for O (2%; 8 molecules; 0.05 eV in the final-state part alone) and 0.09 eV for Ti (3%; 3 molecules; 0.10 eV in the final-state part alone). In tests on a few insulators and semiconductors, a line moved by 0.03 eV on average and 0.16 at most with the holes twice as far apart, at the same coverage (21 holes, in PBEsol); by 0.03 eV on average and 0.10 at most with a thicker slab (9 holes, in PBEsol); by 0.01 eV on average and 0.08 at most with a finer k-mesh (15 holes, in PBEsol); by 0.03 eV on average and 0.13 at most with a cutoff of 600 eV and exact projectors (9 holes, in r²SCAN). Between our thin slabs of one compound, the distance of the substrate's own lines from each other varies by up to about 0.4 eV (0.7 in SrTiO₃). No shift of a surface species from a free molecule was checked against measurements, and such a one also has the error of the face's vacuum level. The lines are for this coverage, and include the field of the species in the other cells. In three PBEsol tests outside metals, a quarter of the coverage moved a line by 0.14 to 0.37 eV, or 14 to 27% of the species' change to the vacuum level. A line also depends on its structure: bonds 0.02 Å shorter moved one molecule's Hf 4f by 0.22 eV.", "substrate": {"about": "Its own lines are of a hole on one atom near the clean slab's middle, which is only 5 Å under its outermost atoms, moved by their initial-state shifts to the mean of that element's atoms there.", "binding_energy_eV": {"Ti 2p3/2": {"r²SCAN": 463.5, "HSE06": 463.84, "PBEsol": 463.03}, "O 1s": {"r²SCAN": 535.65, "HSE06": 535.76, "PBEsol": 535.69}}, "standard_deviation_of_those_atoms'_levels_in_r²SCAN_eV": {"Ti": 0.06, "O": 0.12}, "electronic_permittivity_in_the_slab's_middle_in_r²SCAN": 5.6, "change_of_the_vacuum_level_from_the_clean_face's_in_r²SCAN_eV": -1.57}, "lines": [{"line": "N 1s", "atom": "N1", "which_is": "N in C5H9N2 (which has no bond to the surface), bonded to 3 C", "atoms_like_it_with_itself": 2, "bond_lengths_ang": {"C": [1.33, 1.38, 1.46]}, "height_over_the_clean_face's_outermost_heavy_atom_ang": 1.9, "binding_energy_eV": {"r²SCAN": 407.86, "HSE06": 407.97, "PBEsol": 407.87}, "shifts": [{"from": "free IMe's N bonded to 3 C", "eV": {"r²SCAN": 2.06, "HSE06": 2.12, "PBEsol": 1.9}, "initial-state_part_in_r²SCAN_eV": 3.06, "final-state_part_in_r²SCAN_eV": -1.0}], "in_r²SCAN": {"bader_charge_without_and_with_the_hole_e": [-1.31, -1.19], "species'_gain_of_bader_electrons_with_the_hole": 0.09, "range_of_the_like_atoms'_initial-state_shifts_from_this_one_eV": [0.0, 0.06], "correction_for_the_hole's_images_already_included_eV": 2.91}}, {"line": "C 1s", "atom": "C2", "which_is": "C in C5H9N2 (which has no bond to the surface), bonded to 3 H and N", "atoms_like_it_with_itself": 2, "bond_lengths_ang": {"H": [1.09, 1.09, 1.09], "N": [1.46]}, "height_over_the_clean_face's_outermost_heavy_atom_ang": 1.9, "binding_energy_eV": {"r²SCAN": 292.46, "HSE06": 292.53, "PBEsol": 292.36}, "shifts": [{"from": "free IMe's C bonded to 3 H and N", "eV": {"r²SCAN": 0.71, "HSE06": 0.76, "PBEsol": 0.62}, "initial-state_part_in_r²SCAN_eV": 1.78, "final-state_part_in_r²SCAN_eV": -1.07}], "in_r²SCAN": {"bader_charge_without_and_with_the_hole_e": [0.31, -0.75], "species'_gain_of_bader_electrons_with_the_hole": 0.08, "range_of_the_like_atoms'_initial-state_shifts_from_this_one_eV": [0.0, 0.33], "correction_for_the_hole's_images_already_included_eV": 2.91}}, {"line": "C 1s", "atom": "C3", "which_is": "C in C5H9N2 (which has no bond to the surface), bonded to H and 2 N", "atoms_like_it_with_itself": 1, "bond_lengths_ang": {"H": [1.08], "N": [1.33, 1.33]}, "height_over_the_clean_face's_outermost_heavy_atom_ang": 1.8, "binding_energy_eV": {"r²SCAN": 293.44, "HSE06": 293.61, "PBEsol": 293.34}, "shifts": [{"from": "free IMe's C bonded to 2 N", "eV": {"r²SCAN": 3.39, "HSE06": 3.37, "PBEsol": 3.15}, "initial-state_part_in_r²SCAN_eV": 4.31, "final-state_part_in_r²SCAN_eV": -0.92}], "in_r²SCAN": {"bader_charge_without_and_with_the_hole_e": [1.09, -0.15], "species'_gain_of_bader_electrons_with_the_hole": 0.08, "correction_for_the_hole's_images_already_included_eV": 2.91}}, {"line": "C 1s", "atom": "C4", "which_is": "C in C5H9N2 (which has no bond to the surface), bonded to H, C and N", "atoms_like_it_with_itself": 2, "bond_lengths_ang": {"H": [1.08], "C": [1.36], "N": [1.38]}, "height_over_the_clean_face's_outermost_heavy_atom_ang": 1.9, "binding_energy_eV": {"r²SCAN": 292.42, "HSE06": 292.53, "PBEsol": 292.38}, "shifts": [{"from": "free IMe's C bonded to H, C and N", "eV": {"r²SCAN": 1.53, "HSE06": 1.58, "PBEsol": 1.41}, "initial-state_part_in_r²SCAN_eV": 2.5, "final-state_part_in_r²SCAN_eV": -0.97}], "in_r²SCAN": {"bader_charge_without_and_with_the_hole_e": [0.35, -0.77], "species'_gain_of_bader_electrons_with_the_hole": 0.09, "correction_for_the_hole's_images_already_included_eV": 2.91}}, {"line": "O 1s", "atom": "O5", "which_is": "surface O bonded to Ti", "atoms_like_it_with_itself": 1, "bond_lengths_ang": {"Ti": [1.7]}, "hydrogen_bonds": ["accepted from O, 1.56 Å from the H", "accepted from O, 2.06 Å from the H"], "height_over_the_clean_face's_outermost_heavy_atom_ang": -0.2, "binding_energy_eV": {"r²SCAN": 535.08, "HSE06": 535.08, "PBEsol": 535.21}, "shifts": [{"from": "the substrate's own line", "eV": {"r²SCAN": -0.57, "HSE06": -0.67, "PBEsol": -0.48}, "initial-state_part_in_r²SCAN_eV": -0.84, "final-state_part_in_r²SCAN_eV": 0.27}], "in_r²SCAN": {"bader_charge_without_and_with_the_hole_e": [-1.07, -0.67], "correction_for_the_hole's_images_already_included_eV": 2.43}}], "agreement_of_the_functionals": {"shifts_whose_sign_they_agree_on": 5, "shifts_whose_sign_they_disagree_on": 0, "their_mean_span": "0.19 eV, or 12% of the shifts' mean size"}, "clean_face's_top_atoms'_binding_energies_in_r²SCAN_eV": ["O bonded to H and Ti, 0.1 Å deep: 536.17", "O bonded to H and Ti, 0.1 Å deep: 536.97", "O bonded to 2 Ti, 0.9 Å deep: 535.73", "O bonded to 3 Ti, 1.9 Å deep: 535.79", "O bonded to 3 Ti, 3.5 Å deep: 535.63"], "structure": {"about": "In Å, with z along the outward normal. The atoms with lines are numbered, and the rest of the species and the slab's nearest atoms follow.", "cell_ang": [[11.325, 0.0, 0.0], [0.0, 11.325, 0.0], [0.0, 0.0, 24.0]], "atoms": ["N1 0.00 0.00 0.00", "C2 -0.81 1.21 0.00", "C3 1.33 -0.04 -0.09", "C4 -0.48 -1.29 -0.01", "O5 1.44 2.69 -2.13", "H 1.96 0.83 -0.21", "C 3.08 -1.77 -0.34", "N 1.71 -1.31 -0.14", "C 0.60 -2.12 -0.09", "H 3.50 -2.14 0.60", "H 3.07 -2.58 -1.08", "H 3.68 -0.95 -0.72", "H 0.67 -3.19 -0.17", "H -1.53 -1.50 0.02", "H -1.73 1.02 -0.55", "H -1.04 1.51 1.02", "H -0.26 2.00 -0.52", "H 1.25 4.23 -2.00", "Ti 1.18 1.65 -3.45", "H 3.49 2.89 -2.04", "O -2.56 2.76 -2.04", "O 1.17 5.24 -2.01", "O 4.89 -3.26 -2.80", "O 4.95 -0.01 -2.80", "O -2.62 0.01 -2.79", "O 1.18 -3.31 -2.81", "O 1.14 -0.09 -2.76", "O 3.05 1.61 -4.04", "O -0.73 1.83 -3.93", "O 4.46 2.83 -2.16", "O 3.04 -1.63 -4.00", "Ti -2.62 1.71 -3.46", "H -2.65 3.75 -2.00", "Ti 4.93 -1.64 -3.63", "Ti 1.15 -1.66 -3.63", "O 1.16 2.21 -5.46", "O -2.58 -3.24 -2.81"]}, "run_times": ["the ground state of a slab in VASP, in PBEsol and then r²SCAN, with its answer to a field (141 atoms): 1,484 s on 16 vCPUs (AMD EPYC).", "the ground state of a slab in VASP, in PBEsol and then r²SCAN and then HSE06 (141 atoms): 2,563 s on 16 vCPUs (AMD EPYC).", "a core hole of a slab in VASP, in PBEsol and then r²SCAN, 5 runs (141 atoms): 645 to 1,214 s each on 16 vCPUs (AMD EPYC, Intel Xeon).", "a core hole of a slab in VASP, in PBEsol and then r²SCAN and then HSE06, 5 runs (141 atoms): 1,765 to 3,222 s each on 16 vCPUs (AMD EPYC)."]}